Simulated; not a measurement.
{"formula": "VCoIr2", "space_group": "P4/mmm", "property": "Mössbauer parameters", "of": {"nucleus": "193Ir"}, "method": {"name": "r²SCAN", "program": "dft", "known_error": "These runs use the DFT code's usual PAW data, as the ground state did."}, "notes": ["The hyperfine field rests on the calculated magnetic order, leaves out its orbital and dipolar parts, which can be as large, and isn't given as a value. It has hardly been tested at this nucleus, and may be several times off.", "Spin–orbit coupling is left out, which can move the gradients at and beside Ir. In our tests it moved some heavy elements' by next to nothing, and Bi's in Bi₂Se₃ by over half.", "The gradients are those of the magnetic state, whose order, uneven filling of the orbitals or slight distortion can give a site a gradient or an asymmetry that the structure's symmetry forbids.", "The remaining notes are on the crystal's structure and ground state.", "r²SCAN puts the magnetic metals Cr, Fe and Co too low in energy beside many of their compounds, so one that has been made can seem unstable, most of all where that element is among its competing phases.", "r²SCAN can give a metal moments that are too large, or that the real one lacks, and can choose the wrong order."], "values": {"sites": {"Ir": {"isomer_shift_mm_per_s": 1.14, "quadrupole_splitting_mm_per_s": 1.83, "Vzz_1e21_V_per_m2": 11.8, "asymmetry": 0.18, "Vzz_axis": "along c", "contact_hyperfine_field_T": null}}}, "structure": {"cell": {"a": 3.788, "c": 3.61}, "sites": [["V", "1a", 0, 0, 0], ["Co", "1c", 0.5, 0.5, 0], ["Ir", "2e", 0, 0.5, 0.5]], "relaxed_in": "r²SCAN", "starting_structure": "a calculated one from the Alexandria database"}, "ground_state": {"method": "r²SCAN", "program": "dft", "energy_above_hull_meV_per_atom": 44, "magnetic_order": "antiferromagnetic"}, "notes_on_the_results": {"notes": ["The parameters are for atoms at rest. Velocities are for the γ ray of 73 keV. The splitting has the sign of eQVzz, for the ground level's tabulated quadrupole moment Q of +751 mb (Stone, IAEA, INDC(NDS)-0833, 2021).", "At Ir the calculation gives a contact hyperfine field of zero.", "By Löwdin's projections in the DFT code, Ir's d orbitals hold 7.95 electrons, and dxy + dx²−y² − (dxz + dyz)/2 − dz² is −0.06, with z along the axis of Vzz. These counts move charge from anions to cations, so they compare only between sites with like neighbours, and to about 0.03 electron. A positive imbalance makes Vzz more positive, but uneven p orbitals, which aren't counted, often outweigh it.", "The isomer shift is against Ir metal, from the density at the nucleus by a straight line that is fitted to the measured shifts of 7 sites. So few sites make the known error itself unsure, and five of them are complex ions, which we calculated in salts of our own choice."]}, "run_times": {"this_property": ["r²SCAN single point with electric field gradients (8 atoms, 3,630 k-points, spin-polarised): 1.9 min on 16 vCPUs (Intel Xeon).", "r²SCAN single point with electric field gradients on a coarser k-mesh as a check (8 atoms, 1,764 k-points, spin-polarised): 4.1 min on 4 vCPUs (Intel Xeon).", "r²SCAN single point (8 atoms, 882 k-points, spin-polarised): 54 s on 4 vCPUs (AMD EPYC).", "Together these used 51 vCPU-minutes."]}}